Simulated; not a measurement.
{"formula": "Zr2ON2", "space_group": "P1", "property": "point defect", "of": {"defect": "O on N's site", "site": ["N", "1a", 0.4851, 0.7976, 0.5154]}, "method": {"name": "r²SCAN supercell at one k-point, searched from several starting structures in PBEsol, relaxed in VASP, given its energies by single points in our DFT code, corrected for its size, and set against HSE06's band edges", "program": "VASP 6.6.1 for the supercells' structures, with our DFT code for their energies, our DFT code for the band edges and the permittivity, and pydefect 0.10.1 for the correction", "known_error": "This sort of defect wasn't checked systematically, but donors' levels deeper than 0.1 eV were 0.4 eV from measured ones on average, and anion vacancies' 0.6 eV; formation energies were 0.5 eV off for Schottky and Frenkel pairs, nearly all in halides, and a like calculation of neutral oxygen vacancies was 0.8 eV off. All those tests but the oxygen vacancies' had VASP's energies for the supercells, and not our DFT code's. The cells weren't relaxed again in our DFT code, which would usually change the energies only slightly."}, "notes": ["Charges from +1 to −1 were calculated, in a supercell of 80 atoms whose images lie 10.1 Å apart. There, at one mean-value k-point, away from Γ, VASP relaxed 13 defect structures with PBEsol, and then, with r²SCAN, the best at each charge that the defect held. A relaxation stops, often at its first step in the second functional, once it is predicted to gain under 4 meV more in the first or 8 meV in the second, and that gain is counted. One that runs out of steps may have up to 50 meV left. The size correction (after Kumagai and Oba) uses a static permittivity of 26 to 30 by axis. Of three sites it is on the one that is lowest at a charge of +1, by 0.11 and 0.26 eV in PBEsol. Its other charges were started only there, and on another site its levels may differ. Of the 16 sites that N has, only three were calculated.", "The remaining notes are on the crystal's structure and ground state.", "The gap in r²SCAN is typically 20 to 30% too narrow, by our tests."], "caution": "Some of these results are doubtful; see the notes after them.", "structure": {"cell": {"a": 8.784, "b": 8.788, "c": 8.79, "alpha": 109.63, "beta": 109.41, "gamma": 109.35}, "sites": [["Zr", "1a", 0, 0, 0], ["Zr", "1a", 0.0012, 0.4944, 0.5106], ["Zr", "1a", 0.0302, 0.2719, 0.8198], ["Zr", "1a", 0.21, 0.2385, 0.5383], ["Zr", "1a", 0.2387, 0.0142, 0.7858], ["Zr", "1a", 0.2442, 0.5279, 0.2992], ["Zr", "1a", 0.2882, 0.8159, 0.0389], ["Zr", "1a", 0.4627, 0.7696, 0.749], ["Zr", "1a", 0.4892, 0.0564, 0.5672], ["Zr", "1a", 0.5119, 0.5708, 0.0764], ["Zr", "1a", 0.529, 0.2729, 0.3287], ["Zr", "1a", 0.7157, 0.7443, 0.5426], ["Zr", "1a", 0.7391, 0.5291, 0.7797], ["Zr", "1a", 0.7413, 0.0186, 0.2923], ["Zr", "1a", 0.7876, 0.3154, 0.0439], ["Zr", "1a", 0.9616, 0.7697, 0.2564], ["O", "1a", 0.0242, 0.7512, 0.0315], ["O", "1a", 0.2342, 0.5567, 0.0456], ["O", "1a", 0.2908, 0.3005, 0.824], ["O", "1a", 0.4725, 0.4809, 0.2714], ["O", "1a", 0.5227, 0.0641, 0.8366], ["O", "1a", 0.7342, 0.2477, 0.2363], ["O", "1a", 0.7813, 0.2852, 0.7797], ["O", "1a", 0.9894, 0.0372, 0.2551], ["N", "1a", 0.0071, 0.2542, 0.0601], ["N", "1a", 0.0186, 0.5684, 0.2999], ["N", "1a", 0.2052, 0.7559, 0.7557], ["N", "1a", 0.2159, 0.9833, 0.5178], ["N", "1a", 0.2618, 0.49, 0.5256], ["N", "1a", 0.2816, 0.0721, 0.0606], ["N", "1a", 0.4769, 0.3012, 0.5524], ["N", "1a", 0.4851, 0.7976, 0.5154], ["N", "1a", 0.5129, 0.0191, 0.324], ["N", "1a", 0.5205, 0.7866, 0.0185], ["N", "1a", 0.7003, 0.5104, 0.012], ["N", "1a", 0.72, 0.7672, 0.8053], ["N", "1a", 0.7611, 0.7989, 0.3323], ["N", "1a", 0.7878, 0.5335, 0.556], ["N", "1a", 0.974, 0.2637, 0.5613], ["N", "1a", 0.9777, 0.9957, 0.742]], "relaxed_in": "r²SCAN", "starting_structure": "a calculated one from the Materials Project"}, "values": {"host_band_gap_eV": 2.65, "stable_charges": [1, 0], "transition_levels": [{"charges": "+1/0", "above_valence_band_eV": 2.64, "below_conduction_band_eV": 0.01, "kind": "shallow donor"}], "formation_energy_with_fermi_level_at_valence_band_top_eV": {"+1": -2.09, "0": 0.55}, "formation_energy_with_fermi_level_in_mid_gap_eV": -0.76, "growth_for_these_energies": {"favours_the_defect": "most", "chemical_potentials_from_elements_at_0_K_eV": {"O": -4.2, "N": -1.08}, "in_equilibrium_with": ["solid ZrN from our own calculations", "solid ZrO₂ from the Materials Project"]}, "opposite_growth": {"chemical_potentials_from_elements_at_0_K_eV": {"O": -4.2, "N": -1.03}, "in_equilibrium_with": ["N₂ gas at 1000 K and 1 bar", "solid ZrN from our own calculations"], "adds_to_formation_energy_eV": 0.05}}, "ground_state": {"method": "r²SCAN", "program": "our DFT code", "energy_above_hull_meV_per_atom": 0, "magnetic_order": "none"}, "notes_on_the_results": {"notes": ["Aligned by the mean electrostatic potential, HSE06's valence-band top lies 0.48 eV below r²SCAN's, and its conduction-band bottom 0.22 eV above r²SCAN's, whose gap is 1.96 eV with the supercell's settings. Unless it is said below, a deep level stays put while those edges move, so its depth changes by that edge's shift.", "The formation energies and levels are from single points in our DFT code with r²SCAN, at the same k-point, on the structures that VASP relaxed: the perfect cell's and the defect's at charges of +1 and −1. The elements' energies are our DFT code's too, as the chemical potentials are. The structures, the spins, the orbitals that decide which states count and the band masses are VASP's. So are r²SCAN's own gap and band edges above.", "The level (+1/0) is shallow: no deeper state of its electron was found by a search that began in PBEsol, and a hydrogen-like model with a calculated band mass of 0.67 free-electron masses binds it by roughly 0.011 eV.", "At a charge of +1, it has 4 Zr at 2.21 to 2.27 Å, where N had 4 Zr at 2.15 to 2.21 Å.", "At a charge of −1 the extra electrons spread widely from each of the search's usual starting structures that settled in PBEsol, whose conduction band lies too low. So four distorted starting structures were relaxed again at a k-point where that band lies 0.56 eV higher. The lowest structure that kept those electrons localised was relaxed in r²SCAN at the usual k-point, and kept them there too.", "With the Fermi level at the valence-band top, the formation energy is 3.68 eV at a charge of −1. By these runs that charge is never stable, and in a larger cell the defect may not keep it.", "N₂ and O₂ are taken as no richer than at 1000 K and 1 bar, and all else is at 0 K. With the Fermi level less than 2.09 eV above the valence-band top its energy is below zero, so it would form until it had pushed the Fermi level back.", "Only the nearest neighbours are listed, so longer bonds may be left out. HSE06 often makes so wide a gap too narrow, by a few tenths of an eV or, in the widest, by over 2 eV, so levels may lie further from one edge or both than is given, and one just inside the true gap may be missed. The edges' error also passes into the formation energies of charged states, and of those with a shallow or localised carrier.", "Another form of this crystal is 2 meV per atom lower, so this one may be unstable to a distortion that this supercell can't hold."]}, "run_times": {"this_property": ["Our DFT code, r²SCAN single point (40 atoms, 3×3×3 k-mesh): 23 s on 16 vCPUs (Intel Xeon).", "Our DFT code, HSE06 single point with band energies (40 atoms, 3×3×3 k-mesh, bands at 2 k-points): 7.7 min on 32 vCPUs (Intel Xeon).", "Our DFT code, r²SCAN single point with band energies (40 atoms, 48 k-points, bands at 4 k-points): 19 s on 16 vCPUs (Intel Xeon).", "Our DFT code, r²SCAN DFPT Γ-point phonons, permittivity and Born charges with their ground state (40 atoms, 3×3×3 k-mesh, further k-points of its own for the field's response): 8.4 min on 16 vCPUs (Intel Xeon).", "pydefect, finite-size charge corrections, 13 runs: 2 to 3 s each on 4 vCPUs, summing to 29 s.", "Our DFT code, r²SCAN single point, 3 runs (80 atoms, 1 k-point): from 34 s (charged cell) to 81 s on 4 vCPUs (Intel Xeon), summing to 3.0 min.", "Its runs, timed or not, include those on the perfect crystal, and any on an element, but not those behind its hull of competing phases."]}}